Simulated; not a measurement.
{"formula": "C38H32As2", "space_group": "C2", "property": "orbital make-up of the electronic states", "method": {"name": "r²SCAN+rVV10, with Löwdin's projections of the states", "program": "our DFT code", "known_error": "In our tests on 61 crystals, our DFT code and VASP agreed within 0.05 eV on a centre and 1 point on a share nine times in ten, but another choice of orbitals often changes a share by 10 to 60% of itself, and typically moves a centre by 0.1 eV, or by 0.3 for an early metal's d and 0.7 for a metal's p."}, "notes": ["Our DFT code projects the states on free atoms' orbitals, made orthogonal by Löwdin's method, and our own script averages over energy, so counts and shares are approximate.", "A shell's centre is the mean energy of the middle 80% of its filled states, over all its element's atoms, and its marks are the means around their 10% and 90% points. Its count includes its share of the bonds, so a formally empty shell has one too.", "Energies are from the valence-band top, and states are counted down to −12 eV, or −17 for C 2p, As 4s and As 4p. A shell may have gaps between its marks, so its centre is a mean and needn't be a level. Weight in a distant band can pull a mark far out, and the centre too.", "The shares of the highest filled and the lowest empty state are means over any states that are degenerate with them. Those within 0.3 eV can differ, since a flatter band nearby can outweigh that state.", "The rest of the states lies in shells that aren't named, such as most elements' outer s, or in no orbital, as between the atoms.", "The remaining notes are on the crystal's structure and ground state.", "In a crystal of molecules, the gap in r²SCAN+rVV10 was typically 35 to 45% narrower than by G₀W₀ in our tests."], "structure": {"cell": {"a": 19.639, "b": 6.426, "c": 12.534, "beta": 110.82}, "sites": [["C", "4c", 0.0085, 0, 0.2085], ["C", "4c", 0.0376, 0.1852, 0.2641], ["C", "4c", 0.0495, 0.8751, 0.1635], ["C", "4c", 0.0402, 0.0348, 0.5301], ["C", "4c", 0.0743, 0.1689, 0.6223], ["C", "4c", 0.0822, 0.8956, 0.4948], ["C", "4c", 0.0877, 0.4812, 0.8027], ["C", "4c", 0.1079, 0.244, 0.2739], ["C", "4c", 0.097, 0.4219, 0.914], ["C", "4c", 0.1198, 0.9346, 0.1739], ["C", "4c", 0.1327, 0.6351, 0.7849], ["C", "4c", 0.1491, 0.1189, 0.2293], ["C", "4c", 0.1499, 0.1631, 0.6733], ["C", "4c", 0.1513, 0.5141, 0.0058], ["C", "4c", 0.1579, 0.889, 0.5456], ["C", "4c", 0.1875, 0.7244, 0.8766], ["C", "4c", 0.1911, 0.0259, 0.6351], ["C", "4c", 0.1972, 0.6635, 0.9874], ["C", "4c", 0.2, 0.7358, 0.5034], ["H", "4c", 0.0266, 0.7312, 0.1203], ["H", "4c", 0.046, 0.9518, 0.799], ["H", "4c", 0.055, 0.7902, 0.4249], ["H", "4c", 0.0624, 0.3038, 0.9301], ["H", "4c", 0.1307, 0.3876, 0.3181], ["H", "4c", 0.1248, 0.6867, 0.6988], ["H", "4c", 0.1515, 0.838, 0.1383], ["H", "4c", 0.1574, 0.4667, 0.0919], ["H", "4c", 0.1894, 0.5764, 0.5243], ["H", "4c", 0.1773, 0.2667, 0.7438], ["H", "4c", 0.2042, 0.1635, 0.2384], ["H", "4c", 0.1834, 0.7458, 0.4106], ["H", "4c", 0.2218, 0.8438, 0.8615], ["H", "4c", 0.2403, 0.734, 0.0584], ["H", "4c", 0.2501, 0.0257, 0.6761], ["H", "4c", 0.2585, 0.7619, 0.5401], ["As", "4c", 0.0131, 0.3706, 0.6653]], "relaxed_in": "r²SCAN+rVV10", "starting_structure": "a measured one from the Crystallography Open Database"}, "values": {"filled_shells": {"C 2p": {"electrons_per_atom": 3.1, "centre_eV": -4.93, "lower_mark_eV": -11.1, "upper_mark_eV": -1.1}, "H 1s": {"electrons_per_atom": 0.7, "centre_eV": -5.56, "lower_mark_eV": -9.6, "upper_mark_eV": -2.9}, "As 4s": {"electrons_per_atom": 1.5, "centre_eV": -8.81, "lower_mark_eV": -13.8, "upper_mark_eV": -0.9}, "As 4p": {"electrons_per_atom": 2.9, "centre_eV": -2.46, "lower_mark_eV": -8.3, "upper_mark_eV": -0.1}}, "shares_within_0.3_eV_of_the_valence_band_top_percent": {"C 2p": 52, "As 4p": 34, "As 4s": 9, "H 1s": 3, "the rest": 3}, "shares_within_0.3_eV_of_the_conduction_band_bottom_percent": {"C 2p": 85, "As 4p": 3, "H 1s": 2, "the rest": 10}, "shares_of_the_highest_filled_state_percent": {"C 2p": 61, "As 4p": 27, "As 4s": 6, "H 1s": 4, "the rest": 3}, "shares_of_the_lowest_empty_state_percent": {"C 2p": 87, "As 4p": 2, "H 1s": 1, "the rest": 11}}, "ground_state": {"method": "r²SCAN+rVV10", "program": "our DFT code", "energy_above_hull_meV_per_atom": 178, "magnetic_order": "none"}, "notes_on_the_results": {"notes": ["The remaining notes are on the crystal's structure and ground state.", "Its volume ends 6% smaller and its cell's b ends 6% shorter than in the measured structure from which it began. The calculation leaves out thermal and zero-point expansion."]}, "run_times": {"this_property": ["Our DFT code, r²SCAN+rVV10 single point with density of states (72 atoms, 48 k-points, 405-point k-mesh for the density of states): 5.2 min on 16 vCPUs (AMD EPYC)."]}}